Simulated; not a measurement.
{"formula": "Eu(SH)Br", "space_group": "P6_3mc", "property": "refractive index and optical absorption", "method": {"name": "r²SCAN+rVV10 by independent particles, moved to HSE06's gap, without excitons, local fields, phonons or spin–orbit coupling", "program": "dft", "known_error": "We have no test on magnets, and in our tests on 54 other crystals with direct gaps over 1.2 eV, it missed the refractive index measured below the gap by 3% on average."}, "notes": ["The onsets share the error of HSE06's gap. In our tests on three rock-salt chalcogenides of divalent europium, HSE06's gap was 1 to 1.5 eV narrower than the measured one, and we have no test on its other compounds.", "The remaining notes are on the crystal's structure and ground state.", "r²SCAN can make the volume of a compound of divalent Eu 5% too small.", "r²SCAN puts europium's filled 4f states too high, so the real gap may be much wider than r²SCAN's.", "r²SCAN+rVV10 can choose the wrong magnetic order, or give one to a crystal that really has none."], "caution": "Some of these results are doubtful; see the notes after them.", "values": {"refractive_index_at_long_wavelengths": 1.87, "electronic_permittivity": 3.51, "refractive_index_at_589_nm": 1.95, "refractive_index_at_589_nm_by_polarisation": {"across c": 2.0, "along c": 1.87}, "birefringence_at_long_wavelengths": 0.088, "birefringence_at_589_nm": 0.131, "abbe_number": 10, "onset_of_direct_absorption_at_1_per_μm_eV": 2.9, "onset_above_band_gap_eV": 0.08, "onset_of_direct_absorption_at_10_per_μm_eV": 3.14, "direct_absorption_at_589_nm_per_μm": 0, "efficiency_of_an_ideal_solar_cell_0.5_μm_thick_by_direct_absorption_percent": 5.6}, "structure": {"cell": {"a": 4.569, "c": 11.417}, "sites": [["Eu", "2b", "1/3", "2/3", 0], ["H", "2a", 0, 0, 0.2201], ["S", "2a", 0, 0, 0.1025], ["Br", "2b", "1/3", "2/3", 0.3534]], "relaxed_in": "r²SCAN+rVV10", "starting_structure": "a calculated one, made by putting other elements into a structure from the Materials Project or the Crystallography Open Database and relaxing it with the learned potential PET-OMat"}, "ground_state": {"method": "r²SCAN+rVV10", "program": "dft", "energy_above_hull_meV_per_atom": 76, "magnetic_order": "ferromagnetic", "kind_of_order_is_decided_in_this_method": false}, "notes_on_the_results": {"notes": ["Every transition is moved up by 2.06 eV, which makes the least direct gap 2.89 eV, as in HSE06. The band gap in HSE06 is 2.81 eV, and without phonons nothing is absorbed between the two.", "The transition across r²SCAN+rVV10's least direct gap, at M, is weak: its Kane energy 2|p|²/m is 0.19 eV, as a mean over polarisations (0.27 across c and 0.02 along c). That is summed over the 4 transitions within about 0.03 eV of the lowest. No transition at that point up to 3.0 eV higher has a mean Kane energy of 1 eV.", "Some polarisation reaches 1 per μm at 2.89 eV, and at 2.97 eV all of them do, a spread of 0.08 eV. By axis, it is first reached at 2.89 eV across c and 2.97 eV along c.", "Up to 10 eV, the mean ε₂, smoothed by 0.1 eV, has peaks of 1.8 at 3.4 eV and 5.0 at 8.7 eV.", "Sunlight (AM1.5G) offers 3.0 mA/cm² above the band gap of 2.81 eV, of which a film 500 nm thick on a mirror, with no reflection at its front, absorbs 2.4 by direct transitions. With only the radiative loss of a perfect absorber with that gap, a film's efficiency would be 5.6%. That is as uncertain as the absorption near the edge.", "The shift exceeds the gap that it corrects, so the strength of the absorption near the edge is uncertain. Where that absorption is strong, the index is uncertain too, even at long wavelengths. In a magnet one shift for all transitions is crude, and those within an ion's own shell, which colour many such crystals, are missing. Local fields would lower the index and the absorption most for light polarised perpendicular to its layers. In our tests on four layered semiconductors, that index less the one within the layers was 0.2 to 0.6 too high, so a large birefringence may be half the real one, and a small one many times too small or of the wrong sign. r²SCAN+rVV10 misplaces the f levels of Eu, so the transitions from or to them are unreliable.", "The remaining notes are on the crystal's structure and ground state.", "The magnetic order is undecided, since the lowest states are too close to rank with confidence.", "The gap depends on the order: in r²SCAN+rVV10 and on the same k-points, another state, with opposed spins and no net moment, has a gap that is 0.10 eV wider."]}, "run_times": {"this_property": ["HSE06 single point with band energies (8 atoms, 50 k-points, bands at 4 k-points, spin-polarised): 60 s on 16 vCPUs (Intel Xeon).", "r²SCAN+rVV10 single point with independent-particle optics (8 atoms, 256 k-points, 100 bands, k·p interpolation between the k-points, spin-polarised): 2.3 min on 4 vCPUs (Intel Xeon).", "r²SCAN+rVV10 single point with independent-particle optics (8 atoms, 256 k-points, 1 k-point for the optics, 37 empty bands, spin-polarised): 2.2 min on 4 vCPUs (Intel Xeon).", "Together these used 34 vCPU-minutes."]}}